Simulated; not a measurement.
{"formula": "Na2Ni(C5O5)2·6H2O", "space_group": "P-1", "property": "magnetic ground state among collinear orders", "method": {"name": "r²SCAN+U+rVV10 (U = 2.4 eV on Ni)", "program": "dft", "known_error": "On oxides and halides with a U in our tests, it told rightly whether a magnet has a net moment or is an antiferromagnet in 158 of 184, missed measured ordered moments by 0.3 μB on average, and gave an order to 10 of 11 that really have none. Its competing phases and elements may have used any of our builds. Put on one zero, their energies agreed within 0.13 meV per atom in nine of ten, but about one magnetic run in fifty ended in another state."}, "notes": ["The moments are spins alone, and a site's is that within a sphere whose radius is about 0.4 of its atom's shortest bond.", "A label such as O2 counts that element's sites, in the structure's order.", "In our tests on oxides of divalent Mn or Ni, the gap in r²SCAN with a U was mostly too narrow, by up to 1.8 eV."], "caution": "Some of these results are doubtful; see the notes after them.", "values": {"magnetic_order": "ferromagnetic", "kind_of_order_is_decided_in_this_method": false, "net_moment_μB_per_formula_unit": 2.0, "magnetisation_T": 0.058, "site_moments_μB": {"Ni": 1.71, "O2": 0.03, "O3": 0.03}}, "structure": {"cell": {"a": 6.747, "b": 7.851, "c": 8.538, "alpha": 101.85, "beta": 111.25, "gamma": 97.2}, "sites": [["Na", "2i", 0.2436, 0.0065, 0.4953], ["Ni", "1a", 0, 0, 0], ["H", "2i", 0.1384, 0.3221, 0.595], ["H", "2i", 0.1321, 0.2496, 0.7509], ["H", "2i", 0.2822, 0.8739, 0.808], ["H", "2i", 0.3073, 0.8146, 0.0465], ["H", "2i", 0.3186, 0.7383, 0.6615], ["H", "2i", 0.4159, 0.0213, 0.1311], ["C", "2i", 0.1856, 0.318, 0.252], ["C", "2i", 0.1893, 0.3505, 0.093], ["C", "2i", 0.258, 0.4882, 0.385], ["C", "2i", 0.28, 0.5372, 0.1227], ["C", "2i", 0.3264, 0.6259, 0.3072], ["O", "2i", 0.0922, 0.215, 0.6251], ["O", "2i", 0.1217, 0.1636, 0.261], ["O", "2i", 0.118, 0.2289, 0.9518], ["O", "2i", 0.264, 0.5146, 0.5354], ["O", "2i", 0.2884, 0.9357, 0.034], ["O", "2i", 0.3065, 0.6074, 0.0125], ["O", "2i", 0.3464, 0.8651, 0.722], ["O", "2i", 0.4059, 0.7857, 0.3819]], "relaxed_in": "r²SCAN+U+rVV10 (U = 2.4 eV on Ni)", "starting_structure": "a measured one from the Crystallography Open Database"}, "ground_state": {"method": "r²SCAN+U+rVV10", "program": "dft", "energy_above_hull_meV_per_atom": 163}, "notes_on_the_results": {"notes": ["The lowest orders that were compared lie within 1 meV per magnetic atom of each other, so in this method the crystal would order only below about 10 K, if at all, unless other pairs of spins couple more strongly.", "The magnetic order is undecided, since the lowest states are too close to rank with confidence. One of them has opposed spins and no net moment, and the values are for another.", "This is the lowest state found from nine collinear starts. With the full k-points, and relaxed only where that promised a gain, the best other state, in which the share of Ni–Ni pairs that are opposed is all at 6.75 Å, all at 7.85 Å and all at 8.54 Å, lies within 0.1 meV per Ni of it."]}}